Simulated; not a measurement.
{"molecule": "SeF5", "what": "The cross section and rate for the ionisation of selenium pentafluoride by electrons, with its polarisability, in the gas", "formula": "F5Se", "about": "Each species is calculated as one molecule in vacuum, in its lowest form found. Molecules are chosen to fill series, and some have never been made.", "series": ["The ions of MF5, in the gas", "The ions of SeFₙ, in the gas"], "method": {"structure": "The lowest form found of the neutral, a doublet, from starts that the learned potential OrbMol-v2 proposed. It was relaxed in ωB97X-D3(BJ), in PySCF.", "cross_section": "The binary-encounter-Bethe (BEB) model of Kim and Rudd (Phys. Rev. A 50, 3954), a formula with no fitted constant, on the binding and kinetic energies of Hartree–Fock orbitals from PySCF 2.15.1. Those are in def2-TZVP. The level with the largest share (95%) of the orbital that ωB97X-D3(BJ)'s ion lacks is moved to ωB97M-V's vertical ionisation energy, as is any that lies above that, and the others keep Hartree–Fock's energies, which are often too deep. The rates depend strongly on those levels, so they're rougher than the peak. It's the total over all the ions that a collision gives, but leaves out excitation followed by autoionisation. Orbitals of like energies are listed together. Atoms beyond Ne have that basis uncontracted, and SBKJC core potentials, after Huo and Kim (Chem. Phys. Lett. 319, 576). Ionisation from those cores is left out.", "on_G₀W₀'s_levels": "The same sum, on ωB97X-D3(BJ)'s orbitals in that basis, with their binding energies from PySCF's G₀W₀ (density-fitted, by analytic continuation), and with no level moved. Each estimates a band of the photoelectron spectrum, without spin–orbit coupling, though beyond about 20 eV a real band often breaks up into satellites. Levels that DFT puts deeper than 40 eV only keep DFT's energies, and are marked so. A level's make-up is Löwdin's, in the free atoms' orbitals. Each spin has levels of its own, which only roughly stand for the ion's multiplets.", "dipole_and_polarisability": "ωB97M-V without its VV10 term, in PySCF, with all electrons in x2c-TZVPPall and diffuse functions. The polarisability is the electronic part alone, from the dipole in small static fields."}, "checks_against_measurements": ["On 13 measured peak cross sections of main-group molecules (etchants, CO2 and halides of Si, Ga, Ge and Sn), BEB on Hartree–Fock's levels is off by a mean of 1.54 Å² (20.6%), and it misses the limits that were set beforehand (20% in values, 50% in their differences, and 85% of those with the right sign). Its mean signed error is -9.8%, and its largest is 3.71 Å². Its differences between related molecules are 38% off, and 10 of the 11 that are clearly not zero have the right sign. On those 13, BEB on G₀W₀'s levels is off by 22.7%, and misses the limits too. On 7 more (alcohols, oxides of nitrogen and C2H2), which are too few to judge, the two are off by 12.5% and 20.6%, or 16.1% and 19.5% with a rough value for SiMe4.", "The rates, and the cross sections away from the peak, aren't checked.", "On 240 measured photoelectron bands up to 20 eV, of 50 small closed-shell molecules with no metal (matched in order), G₀W₀ is off by a mean of 0.24 eV (1.6%) and at most 1.0 eV, which passes the limit of 3% that was set beforehand. On 58 measured first bands of closed shells, many with heavy atoms, G₀W₀ is off by a mean of 0.15 eV (1.3%) and at most 0.5 eV, which passes the limit of 3% that was set beforehand. Radicals' aren't checked.", "On 16 measured polarisabilities (of hydrides, halides, three metallocenes and OsO4), ωB97M-V is off by a mean of 0.31 Å³ (3.6%), which passes the limit of 6% that was set beforehand, as do its trends. It had no case like this one, so this counts as unchecked."], "vertical_ionisation_energy_eV": {"ωB97M-V": 12.28, "PBE0-D3(BJ)": 12.3, "r²SCAN-D4": 12.11, "B2GP-PLYP-D3(BJ)": 12.23, "CCSD(T)": 12.09}, "Hartree–Fock_orbitals_[binding_eV,kinetic_eV,electrons]": [[14.2, 69.8, 1, "moved to the ionisation energy"], [16.9, 81.8, 1], [18.3, 89.0, 4], [18.8, 89.1, 6], [19.1, 87.7, 4], [20.1, 82.2, 3], [20.7, 79.2, 4], [21.7, 67.1, 1], [22.5, 67.1, 3], [23.3, 70.8, 2], [28.2, 58.1, 1], [29.5, 54.6, 1], [43.9, 103.3, 3], [44.9, 104.8, 5], [47.0, 87.5, 2], [717.4, 1013.5, 10]], "BEB_cross_section_Å²": {"15 eV": 0.0679, "20 eV": 0.354, "30 eV": 2.38, "50 eV": 5.07, "70 eV": 6.36, "100 eV": 7.08, "200 eV": 6.76, "500 eV": 4.59, "1000 eV": 2.96}, "its_peak": {"eV": 125, "Å²": 7.2}, "BEB_rate_coefficient_for_Maxwellian_electrons_m³_per_s": {"kT = 2 eV": {"value": 1.1e-17, "with_the_methods'_highest_and_lowest_ionisation_energies": [1.1e-17, 1.2e-17]}, "kT = 3 eV": {"value": 1.8e-16, "with_the_methods'_highest_and_lowest_ionisation_energies": [1.8e-16, 1.8e-16]}, "kT = 5 eV": {"value": 2.3e-15, "with_the_methods'_highest_and_lowest_ionisation_energies": [2.3e-15, 2.4e-15]}, "kT = 10 eV": {"value": 2.3e-14, "with_the_methods'_highest_and_lowest_ionisation_energies": [2.3e-14, 2.3e-14]}}, "on_G₀W₀'s_levels": {"G₀W₀_levels_[binding_eV,kinetic_eV,electrons,make-up]": [[12.4, 77.9, 1, "58% F 2p, 22% Se 4s"], [15.4, 95.5, 2, "100% F 2p"], [15.9, 90.3, 3, "100% F 2p"], [16.2, 89.8, 8, "99% F 2p"], [16.7, 86.1, 2, "97% F 2p"], [17.2, 89.5, 1, "98% F 2p"], [17.8, 78.7, 6, "99% F 2p"], [20.0, 67.5, 3, "72% F 2p"], [20.4, 68.6, 3, "72% F 2p"], [25.4, 62.1, 1, "38% F 2p, 36% Se 4s"], [25.9, 60.1, 1, "39% Se 4s, 34% F 2p"], [37.4, 110.3, 2, "99% F 2s"], [38.1, 102.3, 5, "86% F 2s"], [38.5, 105.0, 1, "91% F 2s"], [40.5, 80.9, 2, "70% F 2s, 21% Se 4s"], [675.3, 1012.9, 10, "100% F 1s", "DFT's"]], "BEB_cross_section_Å²": {"15 eV": 0.0592, "20 eV": 0.973, "30 eV": 3.65, "50 eV": 6.73, "70 eV": 8.11, "100 eV": 8.79, "200 eV": 8.16, "500 eV": 5.44, "1000 eV": 3.47}, "its_peak": {"eV": 116, "Å²": 8.85}, "BEB_rate_coefficient_for_Maxwellian_electrons_m³_per_s": {"kT = 2 eV": 2e-17, "kT = 3 eV": 3.3e-16, "kT = 5 eV": 4.1e-15, "kT = 10 eV": 3.4e-14}, "agreement": "Its first level, at 12.38 eV, is 1% above ωB97M-V's vertical ionisation energy. Its peak is 23% above that on Hartree–Fock's levels, and its rate at kT = 3 eV is 90% above theirs."}, "in_ωB97M-V": {"dipole_moment_D": 0.95, "mean_polarisability_Å³": 5.53}, "atoms_in_ωB97X-D3(BJ)_Å": "Se 0.000 0.000 0.000; F -1.180 -1.225 -0.380; F 1.139 -0.763 -1.077; F 1.162 1.255 0.337; F -1.158 0.797 1.031; F 0.565 -0.907 1.290", "run_times": ["ωB97X-D3(BJ) relaxations of a neutral species, with its vibrations, and its single points in four functionals and with spin–orbit coupling, and its ions at that structure, its Hartree–Fock orbitals and its dipole in small fields, in PySCF (6 atoms): 926 s on 4 vCPUs (AMD EPYC).", "ωB97X-D3(BJ) single points of a neutral and its cation, with the neutral's Hartree–Fock orbitals and G0W0 levels, in PySCF (6 atoms): 114 s on 4 vCPUs (AMD EPYC)."]}